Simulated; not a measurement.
{"formula": "RbKCdPb", "space_group": "Ama2", "property": "orbital make-up of the electronic states", "method": {"name": "r²SCAN, with Löwdin's projections of the states", "program": "our DFT code", "known_error": "In our tests on 61 crystals, our DFT code and VASP agreed within 0.05 eV on a centre and 1 point on a share nine times in ten, but another choice of orbitals often changes a share by 10 to 60% of itself, and typically moves a centre by 0.1 eV, or by 0.3 for an early metal's d and 0.7 for a metal's p."}, "notes": ["Our DFT code projects the states on free atoms' orbitals, made orthogonal by Löwdin's method, and our own script averages over energy, so counts and shares are approximate.", "A shell's centre is the mean energy of the middle 80% of its filled states, over all its element's atoms, and its marks are the means around their 10% and 90% points. Its count includes its share of the bonds, so a formally empty shell has one too.", "In our tests against measurement (in arXiv:1505.05245 and arXiv:2007.11150), r²SCAN put the d states of Zn and Cd 1.6 to 3.2 eV too high.", "Energies are from the valence-band top, and states are counted down to −17 eV. A shell may have gaps between its marks, so its centre is a mean and needn't be a level. Weight in a distant band can pull a mark far out, and the centre too.", "The shares of the highest filled and the lowest empty state are means over any states that are degenerate with them. Those within 0.3 eV can differ, since a flatter band nearby can outweigh that state.", "These states are calculated without spin–orbit coupling, which would split Pb 6p and Rb 4p.", "The remaining notes are on the crystal's structure and ground state.", "Without spin–orbit coupling, the gap in r²SCAN of a compound of Pb, Bi or Po can be far wider than the real one, as it is in PbTe and Bi₂Te₃."], "caution": "Some of these results are doubtful; see the notes after them.", "structure": {"cell": {"a": 6.658, "b": 8.728, "c": 11.29}, "sites": [["Rb", "4b", 0.25, 0.1485, 0], ["K", "4b", 0.25, 0.1447, 0.3443], ["Cd", "4a", 0, 0, 0.6769], ["Pb", "4b", 0.25, 0.2654, 0.6691]], "relaxed_in": "r²SCAN", "starting_structure": "a calculated one, made by putting other elements into a structure from the Materials Project or the Crystallography Open Database and relaxing it with the learned potential PET-OMat"}, "values": {"filled_shells": {"Rb 4p": {"electrons_per_atom": 6.0, "centre_eV": -12.63, "lower_mark_eV": -12.7, "upper_mark_eV": -12.6}, "K 3p": {"electrons_per_atom": 6.0, "centre_eV": -15.54, "lower_mark_eV": -15.6, "upper_mark_eV": -15.5}, "Cd 4d": {"electrons_per_atom": 10.0, "centre_eV": -8.94, "lower_mark_eV": -9.3, "upper_mark_eV": -8.6}, "Pb 6s": {"electrons_per_atom": 1.8, "centre_eV": -8.03, "lower_mark_eV": -9.5, "upper_mark_eV": -5.4}, "Pb 6p": {"electrons_per_atom": 3.9, "centre_eV": -1.03, "lower_mark_eV": -3.3, "upper_mark_eV": -0.3}}, "shares_within_0.3_eV_of_the_valence_band_top_percent": {"Pb 6p": 82, "Cd 4d": 1, "the rest": 17}, "shares_within_0.3_eV_of_the_conduction_band_bottom_percent": {"Pb 6p": 17, "Pb 6s": 1, "the rest": 82}, "shares_of_the_highest_filled_state_percent": {"Pb 6p": 87, "Cd 4d": 1, "the rest": 12}, "shares_of_the_lowest_empty_state_percent": {"Pb 6p": 18, "Pb 6s": 1, "the rest": 82}}, "ground_state": {"method": "r²SCAN", "program": "our DFT code", "energy_above_hull_meV_per_atom": 3, "magnetic_order": "none"}, "notes_on_the_results": {"notes": ["The highest energy at which Rb 4p holds most of the states is −12.55 eV, and the next band begins 2.75 eV above that. The highest energy at which K 3p holds most of the states is −15.50 eV, and the next band begins 2.75 eV above that.", "The rest of the states lies in shells that aren't named, such as most elements' outer s, or in no orbital, as between the atoms. At the conduction-band bottom it is so large that the named shells are a poor description. Most metals' empty p shells aren't projected on, so their neighbours' counts and shares take in part of that weight."]}, "run_times": {"this_property": ["Our DFT code, r²SCAN single point with density of states (8 atoms, 5×5×5 k-mesh, 576-point k-mesh for the density of states): 49 s on 16 vCPUs (Intel Xeon)."]}}